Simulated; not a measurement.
{"formula": "RbKPuO4", "space_group": "Cmcm", "property": "effective masses", "method": {"name": "r²SCAN without spin–orbit coupling or phonons, as the bare bands' conductivity masses, averaged over each edge's carriers at 300 K", "program": "The DFT code and BoltzTraP2 26.3.1"}, "notes": ["A carrier's mass is the harmonic mean over directions.", "The distance to the next band is the least at one k-point, among the states within 0.1 eV of the edge.", "The moments are held in their order, which a real crystal may have lost at 300 K. Another order, even of nearly the same energy, can halve or double a heavy mass.", "Values are capped at 50 mₑ. A heavier mass is only rough, and the interpolation's noise can make it far too light.", "In reality an actinide's 5f bands are much changed by spin–orbit coupling and by correlation, which are left out, so the figures for any edge that is made of them are only a rough guide.", "Coordinates of k are in the reciprocal axes of the conventional cell.", "The remaining notes are on the crystal's structure and ground state.", "A partly filled 5f shell has several states in r²SCAN, and a calculation can end in one that is up to 0.1 eV per atom above the lowest, with another gap and another ranking of the magnetic orders.", "r²SCAN puts the filled 5f levels of plutonium too high and the empty ones too low, so the real gap may be much wider than r²SCAN's, as it was by 1.5 to 2 eV in our tests of three dioxides.", "With spin–orbit coupling a gap in r²SCAN is usually too narrow, so it needn't be nearer the real one than the gap without.", "r²SCAN can choose the wrong magnetic order, or give one to a crystal that really has none."], "caution": "Some of these results are doubtful; see the notes after them.", "values": {"electron_mass_mₑ": 2.6, "electron_masses_by_direction_mₑ": {"along a": 1.3, "along c": 2.8, "along b": "over 50"}, "electron_density_of_states_mass_mₑ": 4.9, "effective_density_of_conduction_states_at_300_K_per_cm3": 2.7e+20, "conduction_bottom_at": "zone-boundary point k = (0, 1, 0)", "distance_to_the_next_conduction_band_of_its_spin_eV": 0.13, "hole_mass_mₑ": 7.1, "hole_masses_by_direction_mₑ": {"along a": 3.7, "along c": 6.9, "along b": "over 50"}, "hole_density_of_states_mass_mₑ": 7.8, "effective_density_of_valence_states_at_300_K_per_cm3": 5.5e+20, "valence_top_at": "zone-boundary point k = (0.5, 0.5, 0.5)", "distance_to_the_next_valence_band_of_its_spin_eV": 0.8}, "structure": {"cell": {"a": 6.139, "b": 13.407, "c": 6.141}, "sites": [["Rb", "4c", 0, 0.098, 0.25], ["K", "4c", 0, 0.3931, 0.25], ["Pu", "4c", 0, 0.7484, 0.25], ["O", "4c", 0, 0.6076, 0.25], ["O", "4c", 0, 0.8882, 0.25], ["O", "8d", 0.25, 0.25, 0]], "relaxed_in": "r²SCAN", "starting_structure": "a calculated one from the Alexandria database"}, "ground_state": {"method": "r²SCAN", "program": "dft", "energy_above_hull_meV_per_atom": 0, "magnetic_order": "antiferromagnetic"}, "notes_on_the_results": {"notes": ["Electrons, whose edge lies at the zone-boundary point k = (0, 1, 0): 1.28 mₑ along a, 2.80 along c and 3000 along b, with a harmonic mean of 2.64. Their density-of-states mass, with all bands and valleys, is 4.85 mₑ. At the edge's own wavevector, the next band of its spin lies 0.20 eV higher. Among the states within 0.1 eV of the edge, that vertical distance falls to about 0.13 eV.", "Holes, whose edge lies at the zone-boundary point k = (0.5, 0.5, 0.5): 3.67 mₑ along a, 6.89 along c and 300 along b, with a harmonic mean of 7.13. Their density-of-states mass, with all bands and valleys, is 7.82 mₑ. At the edge's own wavevector, the next band of its spin lies 0.83 eV lower. Among the states within 0.1 eV of the edge, that vertical distance falls to about 0.80 eV.", "The gap of these bands, 0.69 eV, is well under HSE06's, 2.52, so their edges may be other states than the real ones, or have other shapes.", "The remaining notes are on the crystal's structure and ground state.", "The ground state's moments on plutonium are the spins alone, without the orbital moments that spin–orbit coupling brings. The real moments on plutonium, and their order, may be quite different, or they may vanish.", "A distortion to a lower symmetry strains the crystal by up to 0.3% and shifts atoms by up to 0.03 Å, which is averaged out in the structure that is given."], "on_the_method": {"known_error": "We have no test on magnets or on bands as narrow as its holes', whose masses depend strongly on the functional, and whose real carriers often hop as small polarons."}}, "run_times": {"this_property": ["r²SCAN single point with band energies, 5 runs (14 atoms, 144 k-points, spin-polarised): from 50 s (bands at 70 k-points) to 3.5 min (bands at 238 k-points) on 16 vCPUs, summing to 12 min.", "BoltzTraP2, band interpolation and Boltzmann transport (14 atoms, 6 bands, 564 irreducible k-points): 7 s on 4 vCPUs (AMD EPYC).", "Together these used 3.1 vCPU-hours."]}}